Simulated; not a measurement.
{"formula": "Mn2Se3S", "space_group": "P-3m1", "property": "one free layer's structure and bands, and the energy to peel it off the crystal", "method": {"name": "r²SCAN+rVV10, with HSE06 for the gap that is marked so", "program": "dft", "known_error": "Layers with moments or a Hubbard U are all but untested against measurement, and in our tests of r²SCAN+rVV10 on others its exfoliation energies lay within the wide scatter of measurements for three crystals and 35% under the one measurement for a fourth, the gaps of 11 monolayers were on average a fifth narrower than tunnelling spectra give on a substrate (which itself narrows them), and the ionisation energies of three dichalcogenides were within 0.15 eV of the usual values on a substrate, so that with the narrow gaps their affinities came out 0.4 to 0.6 eV too large, while wide-gap BN's ionisation energy was 1.5 eV too small. Those tests were all without HSE06."}, "notes": ["The layer's values leave out spin–orbit coupling.", "The free layer keeps the order of spins that it has within the crystal, and no other was tried.", "The shortest contact between the crystal's layers is Se–Se.", "The layer was relaxed with about 14 Å of vacuum between its images, keeping its symmetry, and wasn't tested for distortions or unstable vibrations. Its cell is converged to about 0.3% by its stress, with any steps made between relaxations in fixed cells.", "The space group and the ground state are the bulk crystal's, as are the sizes of the errors in the later notes, though their warnings about the method hold for the layer too.", "The remaining notes are on the crystal's structure and ground state.", "Without a U, r²SCAN+rVV10 can turn an insulating sulfide or selenide with moments into a metal, as r²SCAN did GaV₄S₈ in our tests, though most such metals had no gap in HSE06 either.", "r²SCAN+rVV10 can give a metal moments that are too large, or that the real one lacks, and can choose the wrong order.", "r²SCAN's large moments on Mn made several metals' volumes over 5% too large in our tests."], "caution": "Some of these results are doubtful; see the notes after them.", "structure": {"free_layer": {"layer_group_in_its_standard_setting": "p-3m1", "cell": {"a": 6.965, "b": 6.965, "gamma": 120.0}, "columns": ["element", "x", "y", "height_Å", "moment_within_its_sphere_μB"], "atoms": [["Mn", 0.0, 0.0, 0.0, 3.15], ["Mn", 0.0, 0.5, 0.0, 3.12], ["Mn", 0.5, 0.0, 0.0, 3.12], ["Mn", 0.5, 0.5, 0.0, 3.12], ["Se", 0.3316, 0.1658, -1.433, -0.13], ["Se", 0.8342, 0.1658, -1.433, -0.13], ["Se", 0.8342, 0.6684, -1.433, -0.13], ["Se", 0.1658, 0.3316, 1.433, -0.13], ["Se", 0.1658, 0.8342, 1.433, -0.13], ["Se", 0.6684, 0.8342, 1.433, -0.13], ["S", 0.3333, 0.6667, -1.218, -0.11], ["S", 0.6667, 0.3333, 1.218, -0.11]], "relaxed_in": "r²SCAN+rVV10"}, "bulk_crystal": {"cell": {"a": 7.032, "c": 5.668}, "sites": [["Mn", "1a", 0, 0, 0], ["Mn", "3e", 0.5, 0, 0], ["Se", "6i", 0.1656, 0.8344, 0.2509], ["S", "2d", "1/3", "2/3", 0.7878]], "relaxed_in": "r²SCAN+rVV10", "starting_structure": "a calculated one from the Alexandria database"}}, "values": {"exfoliation_energy_meV_per_Å2": 20.2, "exfoliation_energy_meV_per_atom": 72, "layer_band_gap_eV": 0.1, "layer_gap_is_direct": false, "layer_least_direct_gap_within_one_spin_eV": 0.46, "layer_valence_top_at": "Γ", "layer_conduction_bottom_at": "M", "layer_band_gap_hse06_eV": 0.0, "layer_ionisation_energy_eV": 5.32, "layer_electron_affinity_eV": 5.22, "layer_magnetic_order": "ferromagnetic", "layer_net_moment_μB_per_formula_unit": 6.0, "layer_thickness_between_outermost_nuclei_Å": 2.87, "layer_strain_when_freed_percent": -0.9, "layer_spacing_in_the_crystal_Å": 5.67, "shortest_contact_between_layers_Å": 3.47}, "ground_state": {"method": "r²SCAN+rVV10", "program": "dft", "energy_above_hull_meV_per_atom": 5, "magnetic_order": "ferromagnetic"}, "notes_on_the_results": {"notes": ["Where the edges lie is less sure than the gap, since other valleys may come close.", "In HSE06, by the DFT code, at the same positions and without spin–orbit coupling, the layer's gap is zero. The crystal's gap in HSE06 is zero.", "r²SCAN can give a metal moments that the real one lacks, so the layer's may be false, and so may the gap that it has with them."]}, "run_times": {"this_property": ["r²SCAN+rVV10 single point, 10 runs (12 atoms, spin-polarised): from 11 s (64 k-points, cell with vacuum) to 86 s (768 k-points) on 16 vCPUs (AMD EPYC), summing to 7.4 min.", "r²SCAN+rVV10 relaxation in a fixed cell, 3 runs (12 atoms, 64 k-points, spin-polarised, cell with vacuum): from 16 s (5 steps) to 17 s (4 steps) on 16 vCPUs (AMD EPYC), summing to 50 s.", "r²SCAN+rVV10 single point with band energies, 2 runs (12 atoms, 64 k-points, spin-polarised, cell with vacuum): 31 s (bands at 57 k-points) and 31 s (bands at 44 k-points) on 16 vCPUs (AMD EPYC).", "HSE06 single point with band energies, 4 runs (12 atoms, spin-polarised): from 53 s (9 k-points, bands at 5 k-points, cell with vacuum) to 1.8 min (80 k-points, bands at 4 k-points) on 16 vCPUs (AMD EPYC), summing to 5.6 min.", "PBEsol+U single point, 12 runs (12 atoms, spin-polarised): from 6 s (12 k-points) to 17 s (9 k-points, cell with vacuum) on 4 vCPUs (AMD EPYC), summing to 2.3 min.", "PBEsol+U search for the lowest filling of the orbitals, 2 runs (12 atoms, spin-polarised, light settings): 1.7 min (12 k-points) and 2.4 min (9 k-points, cell with vacuum) on 4 vCPUs (AMD EPYC).", "Together these used 4.4 vCPU-hours."]}}